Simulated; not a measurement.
{"formula": "Cu2ZnSiTeS3", "space_group": "Cm", "property": "surface energy and band edges", "of": {"face": "(1 1 0)", "terminations": ["half a plane of Zn, with Te at 0.66 Å beneath it as cut", "half a plane of Zn, with S at 0.66 Å beneath it as cut"]}, "method": {"name": "r²SCAN on a slab, with HSE06 for the band edges that are marked so", "program": "dft", "known_error": "In our tests on ten faces, ionisation energies were on average 0.4 eV off in HSE06 and 0.8 in r²SCAN, and up to 1.1 and 1.7 too low (MgO), and seven faces' affinities 0.3 and 0.4 eV off on average, and up to 0.9 and 1.2; the surface energy is untested."}, "notes": ["The cut leaves half of one plane on each side, and a face that ends in a whole plane can have very different values.", "The cut breaks 4.6 Zn–S (2.35 to 2.40 Å), 3.1 Cu–S (2.30 Å), 3.1 Cu–Te (2.56 Å) and 1.5 Zn–Te (2.60 Å) bonds per nm², for the two new faces together.", "The slab's two sides differ, so its energy and stress are their means, and any pair of numbers is in the order of the terminations.", "The slab is bare and stoichiometric. A learned potential (PET-OMat) chose its cut and starting positions, from which r²SCAN relaxed it, with its middle held. A reconstruction may have been missed.", "The values leave out spin–orbit coupling.", "The remaining notes are on the crystal's structure and ground state.", "r²SCAN puts Cu's and Ag's filled d levels too high, so such a compound's gap is typically 0.6 to 1.1 eV too narrow, and can close."], "caution": "Some of these results are doubtful; see the notes after them.", "structure": {"cell": {"a": 7.723, "b": 7.565, "c": 6.612, "beta": 124.77}, "sites": [["Cu", "4b", 0, 0.2187, 0], ["Zn", "2a", 0.4912, 0, 0.46], ["Si", "2a", 0.9632, 0, 0.4617], ["Te", "2a", 0.3554, 0, 0.7403], ["S", "2a", 0.8618, 0, 0.7052], ["S", "4b", 0.3581, 0.2681, 0.2246]], "relaxed_in": "r²SCAN", "starting_structure": "a calculated one from the Open Quantum Materials Database", "slab": {"atoms": 80, "thickness_A": 24.3, "surface_cell": {"a": 6.61, "b": 10.12, "gamma": 102.6}}}, "values": {"mean_surface_energy_J_per_m2": 0.44, "ionisation_energy_eV": [4.39, 5.43], "electron_affinity_eV": [3.22, 4.25], "ionisation_energy_hse06_eV": [4.82, 5.95], "electron_affinity_hse06_eV": [2.97, 4.1], "mean_tensile_surface_stress_averaged_over_directions_N_per_m": 0.5, "outer_atoms_move_out_from_slab_middle_A": [{"Zn": -0.66}, {"Zn": -1.53}]}, "ground_state": {"method": "r²SCAN", "program": "dft", "energy_above_hull_meV_per_atom": 50, "magnetic_order": "none"}, "notes_on_the_results": {"notes": ["Relaxing moves Zn atoms by up to 1.8 Å, so the values are of a face that has rearranged, and may no longer end as it was cut."]}, "run_times": {"this_property": ["The learned potential PET-OMat, first guess at the structure, which DFT may not use (8 atoms): 8 s on 4 vCPUs (AMD EPYC).", "The learned potential PET-OMat, screening and relaxations of candidate slabs, 4 runs (at most 128 atoms): from 43 s (1 face) to 4.5 min (13 faces) on 16 vCPUs, summing to 8.1 min.", "r²SCAN single point, 13 runs: from 11 s (48 atoms, 4 k-points, cell with vacuum) to 9.8 min (80 atoms, 54 k-points, cell with vacuum) on 16 vCPUs, summing to 31 min.", "r²SCAN single point, 7 runs: from 6 s (8 atoms, 80 k-points) to 1.8 min (48 atoms, 8 k-points, cell with vacuum) on 4 vCPUs, summing to 5.3 min.", "r²SCAN relaxation in a fixed cell, 5 runs (cell with vacuum, 6 steps): from 42 s (48 atoms, 6 k-points) to 2.2 min (80 atoms, 6 k-points) on 16 vCPUs (Intel Xeon), summing to 6.8 min.", "r²SCAN relaxation in a fixed cell (24 atoms, 9 k-points, cell with vacuum, 5 steps): 37 s on 4 vCPUs (AMD EPYC 9R45).", "r²SCAN single point with band energies, 3 runs (cell with vacuum): from 73 s (40 atoms, 12 k-points, bands at 20 k-points) to 5.4 min (80 atoms, 8 k-points, bands at 17 k-points) on 16 vCPUs (Intel Xeon), summing to 10 min.", "r²SCAN single point with band energies, 2 runs (8 atoms, bands at 1 k-point): 17 s (45 k-points) and 25 s (100 k-points) on 4 vCPUs (Intel Xeon).", "HSE06 single point with band energies (8 atoms, 100 k-points, bands at 3 k-points): 32 s on 16 vCPUs (AMD EPYC).", "HSE06 single point, 3 runs (4 k-points, cell with vacuum): from 36 s (24 atoms) to 77 s (48 atoms) on 16 vCPUs, summing to 2.8 min.", "Together these used 16 vCPU-hours.", "These runs were for 4 cuts of its faces together."]}}